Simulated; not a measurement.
{"formula": "Zr3Pd2Zn4", "space_group": "Cccm", "property": "relaxed structure and formation energy", "method": {"name": "r²SCAN", "program": "dft", "known_error": "On alloys and other crystals with few anions or none in our tests, it missed measured formation enthalpies by 0.05 eV per atom and volumes by 1.5% on average. Its competing phases and elements may have used any of our builds. Put on one zero, their energies agreed within 0.13 meV per atom in nine of ten, but about one magnetic run in fifty ended in another state."}, "notes": ["A learned potential took the relaxation's first steps, and DFT finished it. No distortion of lower symmetry was looked for, except any that an order of spins or orbitals brings, so the crystal may be unstable against one.", "The hull is built from a list of measured and predicted phases of these elements, in the same method. Most of those were relaxed by a learned potential and then loosely by DFT, which in a few left the potential's cell as it was.", "In our tests the cohesive energies of 22 transition metals missed by 0.4 eV per atom on average, and a compound carries its elements' errors in proportion.", "The states at the Fermi level are averaged over about 0.1 eV.", "A label such as Zr1 counts that element's sites, in the structure's order.", "The formation energy is relative to ω-Zr (lower in r²SCAN than its usual form), fcc Pd (ferromagnetic in r²SCAN, unlike the real metal; the moments lower that metal by about 10 meV per Pd atom) and hcp Zn.", "Our list of phases has no other structure of this formula, so none was compared."], "structure": {"cell": {"a": 7.8, "b": 13.576, "c": 5.659}, "sites": [["Zr", "4a", 0, 0, 0.25], ["Zr", "8h", 0, 0.3278, 0.25], ["Pd", "8l", 0.1638, 0.1608, 0], ["Zn", "8l", 0.1612, 0.5023, 0], ["Zn", "8l", 0.1721, 0.8345, 0]], "relaxed_in": "r²SCAN", "before_relaxation": {"source": "a calculated one from the Alexandria database", "space_group": "Cccm", "cell": {"a": 7.875, "b": 13.725, "c": 5.687}, "sites": [["Zr", "4a", 0, 0, 0.25], ["Zr", "8h", 0, 0.3277, 0.25], ["Pd", "8l", 0.1646, 0.161, 0], ["Zn", "8l", 0.1617, 0.5022, 0], ["Zn", "8l", 0.1714, 0.8344, 0]]}}, "values": {"formation_energy_eV_per_atom": -0.484, "energy_above_hull_meV_per_atom": 41, "cohesive_energy_eV_per_atom": 3.95, "band_gap_eV": 0.0, "states_at_fermi_level_per_eV_per_atom": 0.49, "unenhanced_sommerfeld_coefficient_mJ_per_K2_per_mol_of_atoms": 1.15, "density_g_per_cm3": 8.29, "volume_Å3_per_atom": 16.64, "magnetic_order": "none", "dimensions_of_bonding": 3, "is_polar": false, "nearest_neighbours_Å": {"Zn–Zn": 2.52, "Pd–Zn": 2.6, "Zr–Zr": 2.83}, "neighbours": {"Zr1": "2 Zr at 2.83 Å, 4 Pd at 2.90 Å and 8 Zn (4 at 2.97 and 4 at 3.00 Å)", "Zr2": "2 Zr at 2.83 Å, 8 Zn at 2.92 to 3.03 Å and 4 Pd (2 at 2.96 and 2 at 2.98 Å)", "Pd": "4 Zn (1 at 2.60, 1 at 2.62 and 2 at 2.83 Å), 1 Pd at 2.77 Å and 6 Zr (2 at 2.90, 2 at 2.96 and 2 at 2.98 Å)", "Zn1": "4 Zn (1 at 2.52, 1 at 2.57 and 2 at 2.83 Å), 1 Pd at 2.60 Å and 6 Zr (2 at 2.98, 2 at 3.00 and 2 at 3.03 Å)", "Zn2": "2 Zn at 2.57 and 2.60 Å, 3 Pd (1 at 2.62 and 2 at 2.83 Å) and 6 Zr (2 at 2.92, 2 at 2.94 and 2 at 2.97 Å)"}, "lowest_mixture_of_other_formulas": [{"formula": "ZrPdZn", "space_group": "P-62m", "share_of_atoms": 0.667, "formation_energy_eV_per_atom": -0.6, "structure_is_from": "our own calculations"}, {"formula": "ZrZn2", "space_group": "Fd-3m", "share_of_atoms": 0.333, "formation_energy_eV_per_atom": -0.374, "structure_is_from": "the Materials Project"}], "energy_above_that_mixture_meV_per_atom": 41}, "notes_on_the_results": {"notes": ["No lower state came from starting with parallel or opposed spins."]}, "run_times": {"relaxation_and_ground_state": ["The learned potential PET-MAD, first guess at the structure, which DFT may not use (18 atoms): 19 s on 4 vCPUs (AMD EPYC).", "r²SCAN single point, 3 runs (18 atoms): from 23 s (120 k-points, light settings) to 42 s (36 k-points, spin-polarised) on 4 vCPUs (Intel Xeon), summing to 95 s.", "r²SCAN single point, 9 runs: from 8 s (18 atoms, 120 k-points, spin-polarised, light settings) to 45 s (36 atoms, 64 k-points, spin-polarised, light settings) on 16 vCPUs, summing to 3.1 min.", "r²SCAN relaxation, 4 runs (18 atoms): from 16 s (300 k-points, 5 steps) to 57 s (120 k-points, spin-polarised, 6 steps) on 16 vCPUs, summing to 2.3 min.", "r²SCAN single point with band energies (18 atoms, 175 k-points, bands at 147 k-points): 30 s on 16 vCPUs (Intel Xeon).", "Together these used 1.7 vCPU-hours."]}}